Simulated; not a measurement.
{"formula": "Mg4SnBi", "space_group": "C2/m", "property": "optical response and colour of a metal", "method": {"name": "r²SCAN", "program": "dft", "known_error": "In our tests on 21 metals, its reflectance near 633 nm missed the measured one by 4 percentage points in the median, but by 19 to 28 in copper, TiN and AuAl₂, and in an earlier test by 38 in VN."}, "notes": ["The spectrum is that of independent particles, without local fields or spin–orbit coupling. The free electrons' damping isn't calculated, but taken as 0.1 eV. The transitions between bands are smeared by 0.1 eV, and their lifetimes, which would smooth peaks and dips, are left out.", "A reflectance is a flat surface's at normal incidence, and the colour is that of its mirror reflection in daylight. They and ε are means over polarisations. The film is free-standing and has that mean ε, and the sunlight is AM1.5G. The sphere is far smaller than the wavelength, and a value for a range is a mean over photon energy.", "The lowest plasmon is taken as the first energy at which ε₁ rises through zero with an ε₂ under 2, or under 5 if that zero is sharp. The strongest peak of energy loss can lie far higher. Over 8 eV ε₁ often grazes zero, so the plasmon can be many eV wide, and another zero could have counted. Its energy hasn't been tested against measurement."], "structure": {"cell": {"a": 6.84, "b": 6.734, "c": 7.147, "beta": 94.3}, "sites": [["Mg", "8j", 0.2487, 0.2383, 0.7652], ["Sn", "2a", 0, 0, 0], ["Bi", "2d", 0, 0.5, 0.5]], "relaxed_in": "r²SCAN", "starting_structure": "a calculated one from the Alexandria database"}, "values": {"unscreened_plasma_energy_of_free_electrons_eV": 4.44, "least_unscreened_plasma_energy_over_polarisations_eV": 3.28, "polarisation_of_plasmon_and_onset": "in the direction in which the crystal conducts best", "lowest_plasmon_eV": 11.63, "interband_onset_eV": null, "reflectance_percent": {"450 nm": 53, "550 nm": 44, "633 nm": 41, "650 nm": 41}, "permittivity_at_633_nm": {"ε1": 11, "ε2": 12}, "interband_ε2": {"0.5 eV": 21, "0.75 eV": 8.8, "1 eV": 4.2, "1.25 eV": 4.1, "1.5 eV": 5.6, "2 eV": 12, "3 eV": 26, "5 eV": 4.6}, "colour_CIELAB": {"L*": 72, "a*": 1, "b*": -9, "C*": 9}, "sunlight_absorbed_by_an_opaque_piece_percent": 52, "daylight_through_a_10_nm_film_percent": 29, "width_of_hyperbolic_range_eV": 0.16, "absorption_of_a_small_sphere_in_water_um2_per_um3": {"400 to 700 nm": 8.9, "700 to 1350 nm": 8.3}, "mean_interband_ε2_from_800_to_2500_nm": 7.0}, "ground_state": {"method": "r²SCAN", "program": "dft", "energy_above_hull_meV_per_atom": 89, "magnetic_order": "none"}, "notes_on_the_results": {"notes": ["The free electrons' plasma energy is 4.44 eV (5.7 at 37° from c, 3.9 along b and 3.3 at 41° from a). The plasmon is given for light polarised in the direction in which the crystal conducts best. That polarisation's ε₁ first rises through zero at 1.52 eV, but with an ε₂ of 7.4 that is too damped to count as a plasmon. The lowest zero that is sharp, or has little loss, is the plasmon at 11.63 eV.", "Up to 8 eV, the mean ε₂ of the transitions between bands has a local peak of 27 at 2.9 eV. For light polarised in the direction in which the crystal conducts best, the ε₂ of the transitions between bands is already over 1 at 0.3 eV, the lowest energy that is looked at, so no onset is given. A clear window, in which it stays under 1 just above the plasmon, is looked for only where the plasmon lies under 5 eV.", "At 633 nm, depending on the polarisation, the reflectance runs from 40 to 42%, a contrast of 2 points.", "Between 0.5 and 5 eV, a small sphere of it in water absorbs with its most prominent peak at 1.03 eV, where its cross-section for each volume is 12 μm² per μm³ and ε is −2.9 + 4.8i for the polarisation that absorbs most. By 5 eV that cross-section has risen further, to 93. The sphere's plasmon needs ε₁ near −3.5 and a small ε₂.", "From 1.12 eV to 1.28 eV the crystal is hyperbolic: ε₁ is negative for one polarisation and positive for another, and in both larger in size than ε₂. The loss matters least at 1.19 eV, where ε is −12 + 7.5i at 35° from c and 6.1 + 4.0i at 40° from a. Its lower end is set by the positive ε₁, and just beyond it ε is 4.1 + 4.2i at 40° from a. Its upper end is set by the negative ε₁, and just beyond it ε is −7.5 + 7.8i at 35° from c."]}, "run_times": {"this_property": ["r²SCAN single point with independent-particle optics (6 atoms, 384 k-points, 192-point k-mesh for the optics, 83 bands, k·p interpolation between the k-points): 88 s on 4 vCPUs (AMD EPYC)."]}}